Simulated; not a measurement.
{"property": "binding of a point defect to a dislocation", "host": "GaP", "host_structure": "zinc-blende", "dislocation": "perfect 60° dislocation", "burgers_vector": "1/2⟨110⟩, 3.86 Å long", "line": "⟨110⟩", "glide_plane": "{111}", "core": "P core", "form": "glide set, with a 5/7 ring and a single period (rings as seen along the line)", "defect": "interstitial O", "series": ["Interstitials at the perfect 60° dislocation (P core) in GaP, by defect", "Interstitial O at the dislocations of GaP, by dislocation"], "definition": "The defect's energy in the perfect crystal less that at its best place found at the core, each over the same cell without it, so that a positive value means attraction. The defect is defined by the atoms added and removed, and may take any shape. The main value has the Fermi level at the middle of each method's own gap, and on each side the charge that HSE06 makes stable there, among those found. The cores' own bands keep their filling.", "cell": "A periodic cell of 576 atoms, 15.4 Å long along the line, has two straight dislocations of opposite sign. Each lies 19 Å from the nearest other, and the cell was strained to cancel its mean stress, except along the line. They were begun undissociated, and the cell is too small for widely split partials. The two cores are chemically unlike, and can carry opposite charges, which shifts each one's electrostatic potential. One dislocation takes the defect.", "method": "Plane-wave PAW DFT in our DFT code, at 0 K, with no vibrations or spin–orbit coupling. Every run has a cutoff of 330 eV (the middle of its fade, and below the program's default for many elements) and Gaussian smearing of 0.01 eV. r²SCAN relaxed the structures, at its own lattice. The values in HSE06 and a dielectric-dependent r²SCAN hybrid (10.7% exact exchange, which is 1/ε∞ in r²SCAN) are single points on those. Each supercell's energy follows our DFT code's search for lower electronic states, magnetic ones included. The reference is a perfect supercell of 576 atoms with the same length along the line. Forces are under 0.02 eV/Å, at the k-point (¼, ¼, ¼). Charged cells have Kumagai and Oba's correction, with r²SCAN's static permittivity (a mean of 11.4), and the two cells are aligned by the potential at the atoms farthest from the cores. A charge counts only where our own test finds its carriers bound to the defect, and not spread through the cell or along a core. A carrier that only a hybrid's own relaxation would trap is missed.", "search": "At the core the learned potential PET-MAD made 96 relaxations, from unlike hollows and other places and from random leaps. At each charge of the main search another learned potential relaxed 76 starts. In 104 more in all, the interstitial had changed places with a near atom. DFT relaxed 18 structures: the lowest of those, and at other charges its own lowest and some with a bond opened. The perfect crystal was searched likewise, with 9 in DFT.", "known_errors": "This kind of calculation missed its small check against measurements. In Si, r²SCAN binds neutral O 44% and neutral B 90% more strongly than measured, and neutral Au 53% more weakly, though measurements average over sites. A weaker check of sites, mostly against images of nitride alloys, passed with 9 of 10: in eight cases in GaN, AlN and diamond (four from one experiment) r²SCAN puts the solute on the observed side of the core, as its size alone would, and in GaN it picks the dislocation that gathers more Al, but not the one that gathers more Mg. Binding energies in other hosts, and the charge levels, are unchecked. In 15 repeats, a cell with 1.8 times the atoms changed r²SCAN's binding by 0.025 eV (3%) on average, and by up to 0.08 eV (20%) for a charged dopant in GaAs. In 5, a longer line changed it by 0.016 eV (1%) on average. In 29 random cases, two searches from different seeds, one twice as wide and neither with exchanges of atoms, gave main values within 0.05 eV in 25. For a vacancy and an interstitial in SiC they differed by 0.6 and 0.7 eV (19 and 66%). In 6 cases the energy at some charge differed by over 0.1 eV, so the other charges and the levels are less sure. On 67 bindings in 14 semiconductors, r²SCAN in VASP differed by 0.024 eV (2%) on average, and at most by 0.18 eV (43%), for Cu in InP. That leaves out five in which VASP ended in another spin state, and those in which it gave no value. In 58 tests of r²SCAN, PBEsol and RPBE on small cells, these settings gave forces within 0.5% of those at 600 eV with the default cores.", "charge": {"at_the_core": 0, "in_the_perfect_crystal": 0}, "binding_energy_eV": {"r²SCAN": 1.2, "HSE06": 1.2, "dielectric-dependent r²SCAN hybrid": 1.23}, "agreement": "All find attraction. They span 0.03 eV, or 2% of their mean size.", "by_charge": {"+2": {"r²SCAN at the core": "1 P + 1 Ga at 1.61–1.91 Å, 0.0 μB", "r²SCAN in the perfect crystal": "not calculated"}, "+1": {"r²SCAN at the core": "1 P + 1 Ga at 1.58–1.87 Å, 1.0 μB", "r²SCAN in the perfect crystal": "not calculated"}, "0": {"r²SCAN at the core": "1 P + 1 Ga at 1.58–1.86 Å, 0.0 μB", "r²SCAN in the perfect crystal": "1 P + 1 Ga at 1.57–1.82 Å, 0.0 μB", "binding_eV": {"r²SCAN": 1.2, "HSE06": 1.2}}, "−1": {"r²SCAN at the core": "not calculated", "r²SCAN in the perfect crystal": "4 Ga at 2.01–2.08 Å, 1.0 μB, and metastable, as freeing carriers to a band gains 1.31 eV"}, "−2": {"r²SCAN at the core": "changes the other dislocation's bonds, probably by passing carriers to it", "r²SCAN in the perfect crystal": "4 Ga at 2.04–2.05 Å, 0.0 μB"}}, "charge_levels": {"about": "Transitions between the charges that count, in eV above the perfect crystal's valence edge, so with no shallow, hydrogen-like ones. HSE06 has only the charges that r²SCAN makes stable, or nearly so, in or near its gap, at the core or in the crystal. The core's are given only within the window in which the clean core stays neutral, as judged by the clean array's bands and by opening or forming a bond to trap two carriers, with like trials of one. Here it's narrowed by a deeper trap, which separate runs found by relaxing a guest's charged form without the guest.", "r²SCAN": {"crystal's_gap": 1.85, "in_the_perfect_crystal": {"0/−2": 1.68}, "window": [0.46, 1.11], "at_the_core": {"+2/0": 0.65}, "binding_eV_with_the_Fermi_level_at_the_window's_ends": [1.58, 1.2]}, "HSE06": {"crystal's_gap": 2.23, "in_the_perfect_crystal": {"0/−2": 2.02}, "window": [0.76, 1.51], "at_the_core": {"+2/0": 0.97}, "binding_eV_with_the_Fermi_level_at_the_window's_ends": [1.62, 1.2]}}, "by_place": {"about": "r²SCAN's binding at each unlike place that it relaxed, with the charge 0 there and in the perfect crystal. It leaves out 2 where the defect didn't hold that charge or the other dislocation changed, which may be lower.", "columns": ["x from the core's middle (Å)", "y", "the clean site's volume (% over the crystal's)", "nearest atoms", "binding (eV)"], "rows": [[-0.2, 2.9, 5.9, "1 P + 1 Ga at 1.58–1.86 Å", 1.2], [0.8, 0.7, 2.0, "1 P + 1 Ga at 1.58–2.00 Å", 1.04], [-3.6, 2.9, 4.7, "1 P + 1 Ga at 1.59–1.87 Å", 0.98], [3.8, -0.1, 0.7, "1 P + 1 Ga at 1.58–1.91 Å", 0.81], [1.4, -0.6, -0.9, "2 Ga at 1.81–1.84 Å", 0.71]]}, "structures_in_r²SCAN": {"about": "Of the main states. Atoms are given in Å from the guest, with z along the line, and at the core y normal to {111}. The crystal's nearest neighbours are 2.36 Å apart. An interstitial's clean site is the six nearest atoms of the clean cell. A Löwdin charge depends on its basis, and suits only a comparison of the two places.", "clean_core": {"period_ang": 3.86, "in_7.71_ang_of_line": {"rings_of_3_4_5_or_7_atoms": {"5": 2, "7": 6}, "atoms_without_their_four_usual_neighbours": {"P bonded to 2 Ga and 1 P": 2, "P bonded to 3 Ga and 1 P": 2}}, "shortest_and_longest_bonds_ang": {"Ga–P": [2.29, 2.52], "P–P": [2.21, 2.21]}, "least_and_greatest_bond_angle_deg": [85, 137]}, "at_the_core": {"ang_from_the_core's_middle": 2.9, "side": "away from the extra half-plane (stretched)", "clean_site's_Voronoi_volume_percent_over_the_crystal's": 5.9, "electron's_potential_energy_at_the_clean_site_over_the_far_atoms'_eV": -0.07, "nearest_atoms": "1 P + 1 Ga at 1.58–1.86 Å", "host_atoms_that_moved_over_0.3_bonds": 0, "Lowdin_charge_e": -0.73, "moment_added_to_the_cell_muB": 0.0, "atoms": ["O 0.00 0.00 0.00", "P -1.58 -0.01 -0.07", "Ga 1.62 0.91 0.07", "Ga -2.01 -2.33 -0.17", "Ga -2.43 0.96 1.90", "P 2.63 0.10 -1.88", "Ga -2.41 0.95 -2.07", "P 2.64 0.11 2.07", "P 0.99 -3.18 -0.90", "P 1.28 3.30 0.03", "P -0.90 -3.21 1.77", "P -0.92 -3.23 -2.03", "P -1.17 0.11 3.75", "Ga 1.27 0.80 -3.79", "P -1.17 0.10 -3.92", "Ga 2.96 -2.28 -1.71", "Ga 1.27 0.81 3.89"]}, "in_the_perfect_crystal": {"nearest_atoms": "1 P + 1 Ga at 1.57–1.82 Å", "host_atoms_that_moved_over_0.3_bonds": 0, "Lowdin_charge_e": -0.74, "moment_added_to_the_cell_muB": 0.0, "relaxation_volume_from_the_cell's_pressure_ang3": 12.5, "atoms": ["O 0.00 0.00 0.00", "P 0.22 1.50 0.42", "Ga 0.25 -1.74 0.46", "Ga -0.90 2.13 -1.52", "P 1.41 -2.21 -1.50", "P -2.04 -2.21 0.49", "Ga 2.51 1.98 0.48", "Ga -0.87 1.97 2.44", "P 1.39 -2.11 2.45", "P 0.24 1.12 -3.34", "P -3.05 1.12 -1.44", "Ga 0.25 -1.26 -3.33", "Ga -3.04 -1.26 -1.43", "P 3.57 1.09 -1.44", "P -3.06 1.09 2.40", "Ga 3.58 -1.29 -1.44", "Ga -3.07 -1.29 2.41"]}}, "run_times": ["r²SCAN relaxation of the host alone in the dipole's cell, with a search for lower electronic states, in our DFT code (576 atoms): 45 s on one H100.", "a search of a defect's sites and shapes, with the learned potential PET-MAD, 2 runs (576 atoms): 619 to 916 s each on 16 vCPUs (AMD EPYC, AMD EPYC 9755).", "r²SCAN relaxation of the defect in the dipole's cell, with a search for lower electronic states, in our DFT code, 18 runs (577 atoms): 46 to 234 s each on one H100.", "relaxations with a learned potential, and not DFT, 12 runs (577 atoms): 8 to 27 s each on one shared H100.", "r²SCAN relaxation of the host after the guest has left, in the dipole's cell, with a search for lower electronic states, in our DFT code, 3 runs (576 atoms): 64 to 66 s each on one H100.", "HSE06 single point of the defect in the dipole's cell, with a search for lower electronic states, in our DFT code, 2 runs (577 atoms): 100 s each on one H100.", "HSE06 single point of the host alone in the dipole's cell, with a search for lower electronic states, in our DFT code (576 atoms): 85 s on one H100.", "r²SCAN relaxation of carriers that the clean core traps, in the dipole's cell, with a search for lower electronic states, in our DFT code, 8 runs (576 atoms): 46 to 149 s each on one H100.", "HSE06 single point of carriers that the clean core traps, in the dipole's cell, with a search for lower electronic states, in our DFT code, 2 runs (576 atoms): 87 to 97 s each on one H100.", "dielectric-dependent r²SCAN hybrid single point of the defect in the dipole's cell, with a search for lower electronic states, in our DFT code (577 atoms): 132 s on one H100.", "dielectric-dependent r²SCAN hybrid single point of the host alone in the dipole's cell, with a search for lower electronic states, in our DFT code (576 atoms): 116 s on one H100.", "r²SCAN relaxation of the host alone in the perfect supercell, with a search for lower electronic states, in our DFT code (576 atoms): 35 s on one H200.", "r²SCAN relaxation of the defect in the perfect supercell, with a search for lower electronic states, in our DFT code, 8 runs (577 atoms): 43 to 131 s each on one H200.", "r²SCAN relaxation of the defect in the perfect supercell, with a search for lower electronic states, in our DFT code (577 atoms): 48 s on one H100.", "HSE06 single point of the defect in the perfect supercell, with a search for lower electronic states, in our DFT code (577 atoms): 90 s on one H200.", "HSE06 single point of the host alone in the perfect supercell, with a search for lower electronic states, in our DFT code (576 atoms): 79 s on one H200.", "HSE06 single point of the defect in the perfect supercell, with a search for lower electronic states, in our DFT code (577 atoms): 99 s on one H100.", "dielectric-dependent r²SCAN hybrid single point of the defect in the perfect supercell, with a search for lower electronic states, in our DFT code (577 atoms): 122 s on one H200.", "dielectric-dependent r²SCAN hybrid single point of the host alone in the perfect supercell, with a search for lower electronic states, in our DFT code (576 atoms): 112 s on one H200."]}